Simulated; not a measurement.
{"material": "amorphous SiO₂/largely crystalline HfO₂ with an oxide layer of 75% Pm and 25% Lu", "family": "dipole layers between amorphous silica and largely crystalline hafnia", "design": {"dopant": "Pm", "codopant": "Lu", "share": 25}, "added_cations_1e14_per_cm2": {"Lu": 1.81, "Pm": 5.44}, "method": "Learned potentials made this structure. NEP89 quenched the two films, and PET-MAD relaxed them, and then, with every mass set to 25 u, melted the middle of the stack at 5000 K, held it at 3200 K for 4.5 ps, cooled it to 1400 K in 9 ps and then to 100 K, and relaxed it. r²SCAN in our DFT code at 500 eV (PAW, Γ point, dipole correction) then relaxed it for up to 12 steps, towards 0.12 eV/Å. Atoms tagged 0 stayed where the potentials put them, and those tagged 2 moved as one body. The undoped stacks' and crystalline oxides' values were calculated beforehand in our DFT code, with the same PAW files. A threshold shift is the vacuum step of a blank, which is the same stack with a layer of HfO₂, less this stack's. The learned potential is poor for open 4f shells, so it melted La in place of Pm, and only the DFT relaxation tells the two apart. There Pm is trivalent, with its 4f electrons held in the core, so their levels are left out of the gap.", "check_against_measurements": "This method missed its check: for six elements, differences between mean shifts were 0.32 V off, where 0.25 was allowed and predicting no change gives 0.44. That supports a large change's direction, and not its size. The other quantities are unchecked. No measured shift was compared for Lu. No measured shift was compared for Pm.", "limits": "There is no silicon channel, gate metal or fixed charge, and the layer was put at the interface by hand. The potentials have no explicit long-range electrostatics. PET-MAD's energies favour large dipoles more than r²SCAN's do, so it probably exaggerates differences between layers. The slab's free faces can set its gap. The melt's height is fixed by an assumed volume for each oxide, which the added thickness mostly repeats.", "note": "This is one small glass. Its step scatters from glass to glass by 0.6 to 1.2 V, depending on the layer, so only the mean of many is a prediction. A state's shares are as our DFT code divides it among the atoms, and another division would give other shares.", "caution": "Some of these results are doubtful; see the notes after them.", "zero_of_the_shifts": "The blank only adds HfO₂ to HfO₂, which should shift nothing, yet its vacuum step lies 0.26 ± 0.05 V from that of the stack with no layer, for an unknown cause. So the zero of these shifts is unsure by about that much, and those from the blank were mostly more negative than the measured ones.", "threshold_shift_of_all_cells_V": {"mean": -0.465, "standard_error": 0.071, "cells": 128, "mean_from_the_stack_with_no_layer": -0.201}, "r2SCAN": {"vacuum_step_hafnia_less_silica_eV": -0.617, "slab_gap_eV": 4.397, "highest_filled_state_shares": {"O": 0.93, "Si": 0.0, "Hf": 0.03, "Pm": 0.01, "Lu": 0.02}, "lowest_empty_state_shares": {"O": 0.52, "Si": 0.08, "Hf": 0.05, "Pm": 0.33, "Lu": 0.02}, "threshold_shift_V": -1.238, "largest_force_left_eV_per_angstrom": 0.107, "dopants": {"Lu": {"effective_coordination_number": 5.75, "oxygen_bond_angstrom": 2.255, "share_of_its_oxygens_on_Si": 0.5, "share_of_its_oxygens_on_Hf": 0.67}, "Pm": {"effective_coordination_number": 5.31, "oxygen_bond_angstrom": 2.364, "share_of_its_oxygens_on_Si": 0.54, "share_of_its_oxygens_on_Hf": 0.54}}, "Si_O_Si_bridges": 40, "oxygens_on_one_Si": 16, "O_O_bonds": 0}, "structure_from_the_learned_potentials": {"cell_angstrom": [10.5, 10.5, 29.0], "elements": "O O O O O O O O O O Si O O Si O Si O Si Si Si O O Si O Si Si O O O O O O O O O Si Si Si Si O O O O Si Si Si Si O O O O O O Si O Si Si Si O Si Si O O O Si O O O O O O O Hf O O Hf O O O Hf Hf O Hf O Hf Hf Hf Hf O Hf O O Hf O O O Hf Hf Hf O O O O O O O O O O O O Hf Hf O Hf Hf O O O Hf O O Hf O O O O O Hf O O O O O O Hf O O Hf O O O O Hf O O Pm Lu O Pm Pm Pm O O Lu O O O Pm O O O Pm O", "tags": "00000010100110011001011100111000000101111111001101010010101110101011111111121122221111221121212211222221111222121122121111112121212212212211222211111111111111111111", "positions_angstrom": [[5.554, 1.892, 6.042], [6.562, 4.452, 5.533], [10.26, 9.547, 7.479], [0.335, 1.472, 8.598], [4.855, 10.169, 7.406], [3.696, 0.195, 5.065], [7.286, 3.331, 12.337], [0.95, 10.071, 5.152], [2.86, 2.319, 12.002], [6.982, 8.707, 7.507], [5.445, 3.518, 6.336], [7.946, 5.52, 13.792], [6.539, 9.7, 12.303], [2.313, 3.588, 5.969], [0.058, 5.784, 7.745], [4.287, 6.413, 9.35], [4.861, 5.033, 14.222], [0.138, 5.9, 6.13], [1.889, 1.726, 8.202], [4.31, 6.617, 14.254], [4.656, 7.613, 8.311], [2.838, 5.716, 8.678], [4.508, 3.573, 14.919], [7.573, 3.714, 9.786], [2.177, 0.62, 5.526], [10.296, 10.442, 8.808], [5.082, 2.996, 10.658], [4.916, 10.096, 14.34], [10.112, 0.514, 12.132], [8.821, 9.131, 5.448], [3.919, 3.954, 5.878], [5.776, 3.847, 7.926], [0.394, 7.495, 5.78], [2.238, 0.575, 7.134], [6.264, 9.827, 5.266], [5.996, 10.475, 10.999], [7.304, 8.705, 5.894], [5.921, 9.009, 13.692], [1.228, 5.482, 8.948], [1.248, 4.615, 12.484], [9.005, 10.234, 9.814], [5.756, 5.652, 9.528], [3.799, 6.994, 10.746], [3.787, 1.977, 10.779], [7.601, 5.665, 5.976], [6.919, 4.729, 8.73], [10.006, 9.763, 11.068], [5.297, 7.561, 13.305], [7.612, 5.646, 7.598], [5.311, 2.32, 14.248], [9.173, 5.46, 5.529], [0.796, 9.743, 9.991], [2.057, 3.175, 7.517], [10.387, 9.056, 5.936], [1.094, 1.529, 14.236], [5.102, 0.3, 5.922], [8.513, 4.288, 12.928], [5.566, 8.991, 8.272], [0.802, 4.087, 9.765], [0.564, 0.194, 13.426], [6.694, 2.863, 10.891], [7.103, 7.134, 5.439], [9.975, 8.418, 11.933], [1.957, 2.213, 5.103], [0.39, 4.872, 11.167], [1.336, 4.87, 5.619], [5.904, 9.496, 9.751], [9.333, 4.884, 11.616], [4.488, 0.542, 11.336], [0.803, 6.33, 10.364], [2.985, 1.69, 9.401], [6.961, 1.264, 10.79], [4.797, 3.138, 18.531], [0.219, 5.585, 14.888], [8.335, 6.695, 20.086], [1.3, 7.284, 22.402], [2.808, 6.807, 13.796], [6.785, 4.218, 18.554], [8.299, 5.918, 23.878], [10.05, 4.619, 23.507], [4.802, 2.035, 22.405], [4.802, 5.915, 23.874], [10.227, 5.736, 19.888], [8.378, 4.034, 16.442], [1.357, 3.157, 18.614], [9.944, 5.238, 16.687], [6.548, 9.868, 23.504], [6.552, 4.622, 23.505], [9.762, 4.202, 18.643], [6.502, 0.297, 19.618], [6.548, 8.395, 22.112], [3.027, 4.315, 18.266], [1.299, 2.033, 22.406], [1.272, 7.099, 20.302], [1.298, 8.724, 23.927], [8.298, 0.666, 23.882], [1.334, 8.323, 18.505], [9.937, 0.305, 19.832], [10.048, 9.869, 23.505], [3.05, 3.144, 22.121], [10.05, 3.145, 22.119], [8.296, 8.724, 23.924], [4.803, 3.475, 23.932], [1.366, 4.56, 20.092], [1.366, 9.808, 19.9], [6.393, 6.919, 18.108], [4.756, 1.835, 20.239], [4.796, 0.666, 23.877], [10.05, 8.395, 22.115], [3.05, 8.396, 22.115], [10.209, 1.674, 18.318], [8.299, 7.283, 22.4], [3.11, 5.768, 19.766], [1.972, 9.988, 13.035], [4.799, 7.283, 22.4], [3.051, 4.619, 23.507], [1.316, 1.869, 20.294], [1.3, 5.914, 23.875], [6.71, 9.623, 17.946], [6.373, 5.826, 19.795], [10.063, 9.438, 18.063], [4.605, 9.872, 19.512], [0.949, 3.75, 14.33], [0.041, 6.691, 18.097], [8.3, 3.476, 23.932], [8.271, 9.664, 19.993], [10.047, 5.866, 21.919], [6.373, 1.739, 18.167], [8.3, 2.032, 22.407], [8.287, 1.751, 20.064], [1.299, 3.473, 23.935], [3.042, 0.617, 21.92], [8.636, 6.861, 16.346], [3.05, 5.868, 21.921], [10.045, 0.617, 21.922], [3.032, 0.556, 19.831], [4.799, 8.723, 23.928], [6.547, 0.617, 21.921], [8.241, 2.668, 18.008], [4.79, 7.011, 20.321], [1.296, 0.664, 23.879], [6.551, 5.867, 21.917], [6.552, 3.146, 22.118], [3.048, 9.87, 23.505], [2.953, 3.202, 14.692], [4.773, 4.533, 19.998], [0.463, 0.526, 16.477], [8.225, 8.22, 18.262], [5.018, 3.682, 16.459], [7.43, 1.125, 14.552], [4.63, 8.669, 17.414], [6.618, 5.55, 16.182], [0.762, 3.528, 16.492], [8.47, 1.357, 16.375], [3.425, 1.141, 13.621], [10.164, 9.878, 14.517], [2.243, 9.552, 17.211], [9.48, 3.262, 13.758], [2.132, 7.813, 11.902], [2.955, 1.793, 18.223], [2.984, 7.166, 18.315], [4.731, 7.055, 15.75], [9.156, 7.554, 14.11], [7.274, 8.975, 14.589]]}, "structure_after_r2SCAN": {"cell_angstrom": [10.5, 10.5, 29.0], "elements": "O O O O O O O O O O Si O O Si O Si O Si Si Si O O Si O Si Si O O O O O O O O O Si Si Si Si O O O O Si Si Si Si O O O O O O Si O Si Si Si O Si Si O O O Si O O O O O O O Hf O O Hf O O O Hf Hf O Hf O Hf Hf Hf Hf O Hf O O Hf O O O Hf Hf Hf O O O O O O O O O O O O Hf Hf O Hf Hf O O O Hf O O Hf O O O O O Hf O O O O O O Hf O O Hf O O O O Hf O O Pm Lu O Pm Pm Pm O O Lu O O O Pm O O O Pm O", "tags": "00000010100110011001011100111000000101111111001101010010101110101011111111121122221111221121212211222221111222121122121111112121212212212211222211111111111111111111", "positions_angstrom": [[5.554, 1.892, 6.042], [6.562, 4.452, 5.533], [10.26, 9.547, 7.479], [0.335, 1.472, 8.598], [4.855, 10.169, 7.406], [3.696, 0.195, 5.065], [7.234, 3.431, 12.318], [0.95, 10.071, 5.152], [2.837, 2.415, 11.962], [6.982, 8.707, 7.507], [5.445, 3.518, 6.336], [7.848, 5.744, 13.647], [6.524, 9.875, 12.288], [2.313, 3.588, 5.969], [0.058, 5.784, 7.745], [4.277, 6.435, 9.373], [4.78, 5.271, 14.134], [0.138, 5.9, 6.13], [1.889, 1.726, 8.202], [4.227, 6.852, 14.148], [4.656, 7.613, 8.311], [2.843, 5.726, 8.677], [4.378, 3.826, 14.828], [7.597, 3.73, 9.767], [2.177, 0.62, 5.526], [10.296, 10.442, 8.808], [5.066, 3.067, 10.634], [4.894, 10.305, 14.328], [10.063, 0.534, 12.126], [8.821, 9.131, 5.448], [3.919, 3.954, 5.878], [5.776, 3.847, 7.926], [0.394, 7.495, 5.78], [2.238, 0.575, 7.134], [6.264, 9.827, 5.266], [5.977, 10.563, 10.942], [7.304, 8.705, 5.894], [5.872, 9.192, 13.654], [1.233, 5.528, 8.939], [1.194, 4.825, 12.442], [8.994, 10.239, 9.797], [5.746, 5.656, 9.532], [3.746, 7.068, 10.727], [3.778, 2.044, 10.758], [7.601, 5.665, 5.976], [6.919, 4.729, 8.73], [9.976, 9.79, 11.067], [5.246, 7.772, 13.213], [7.612, 5.646, 7.598], [5.164, 2.522, 14.231], [9.173, 5.46, 5.529], [0.787, 9.751, 10.004], [2.057, 3.175, 7.517], [10.387, 9.056, 5.936], [1.023, 1.606, 14.21], [5.102, 0.3, 5.922], [8.431, 4.47, 12.856], [5.566, 8.991, 8.272], [0.778, 4.163, 9.773], [0.526, 0.231, 13.423], [6.676, 2.927, 10.871], [7.103, 7.134, 5.439], [9.964, 8.44, 11.931], [1.957, 2.213, 5.103], [0.326, 5.003, 11.127], [1.336, 4.87, 5.619], [5.911, 9.512, 9.748], [9.259, 5.005, 11.52], [4.472, 0.61, 11.266], [0.781, 6.436, 10.301], [2.983, 1.721, 9.387], [6.944, 1.339, 10.7], [4.588, 3.509, 18.407], [0.067, 5.889, 14.767], [8.13, 7.096, 19.888], [1.092, 7.688, 22.229], [2.731, 7.032, 13.678], [6.597, 4.619, 18.387], [8.091, 6.322, 23.705], [9.842, 5.023, 23.334], [4.594, 2.439, 22.232], [4.594, 6.319, 23.701], [10.026, 6.125, 19.711], [8.18, 4.335, 16.289], [1.169, 3.524, 18.479], [9.739, 5.547, 16.551], [6.34, 10.272, 23.331], [6.344, 5.026, 23.332], [9.551, 4.556, 18.504], [6.249, 0.659, 19.426], [6.34, 8.799, 21.939], [2.837, 4.702, 18.122], [1.091, 2.437, 22.233], [1.053, 7.503, 20.129], [1.09, 9.128, 23.754], [8.09, 1.07, 23.708], [1.127, 8.704, 18.333], [9.712, 0.666, 19.679], [9.84, 10.273, 23.332], [2.843, 3.548, 21.948], [9.842, 3.549, 21.946], [8.089, 9.128, 23.751], [4.595, 3.879, 23.758], [1.161, 4.956, 19.93], [1.136, 10.191, 19.741], [6.137, 7.283, 17.929], [4.559, 2.189, 20.074], [4.588, 1.07, 23.704], [9.842, 8.799, 21.942], [2.842, 8.8, 21.942], [10.043, 2.02, 18.183], [8.091, 7.687, 22.227], [2.908, 6.148, 19.608], [1.933, 10.062, 12.958], [4.591, 7.687, 22.227], [2.843, 5.023, 23.334], [1.135, 2.257, 20.138], [1.092, 6.318, 23.702], [6.432, 9.99, 17.719], [6.168, 6.21, 19.634], [9.852, 9.76, 17.884], [4.377, 10.229, 19.32], [0.823, 4.016, 14.287], [-0.092, 7.01, 17.901], [8.092, 3.88, 23.758], [8.023, 10.055, 19.773], [9.839, 6.27, 21.746], [6.186, 2.118, 18.01], [8.092, 2.436, 22.234], [8.102, 2.141, 19.914], [1.091, 3.877, 23.761], [2.834, 1.021, 21.747], [8.418, 7.124, 16.226], [2.842, 6.272, 21.748], [9.837, 1.021, 21.748], [2.813, 0.913, 19.657], [4.591, 9.127, 23.755], [6.339, 1.021, 21.748], [8.069, 3.003, 17.859], [4.59, 7.403, 20.149], [1.089, 1.068, 23.706], [6.343, 6.271, 21.744], [6.344, 3.55, 21.944], [2.84, 10.274, 23.332], [2.828, 3.434, 14.611], [4.575, 4.915, 19.862], [0.195, 0.835, 16.358], [7.966, 8.597, 18.048], [4.862, 4.012, 16.36], [7.071, 1.226, 14.615], [4.405, 8.937, 17.294], [6.429, 5.833, 16.15], [0.58, 3.823, 16.377], [8.34, 1.621, 16.281], [3.278, 1.306, 13.643], [10.166, 9.901, 14.53], [2.082, 9.965, 17.101], [9.439, 3.499, 13.698], [2.046, 7.926, 11.799], [2.78, 2.186, 18.081], [2.794, 7.55, 18.164], [4.626, 7.342, 15.632], [9.027, 7.73, 14.04], [7.221, 9.202, 14.558]]}, "notes_on_the_results": {"known_limit": "Where our DFT code holds a lanthanide's 4f shell in the core, it uses pslibrary's PAW files with an added f projector. That projector was set by agreement with VASP, so a repeat in VASP isn't wholly independent. "}, "run_times": ["melt and quench of 2 cells with the learned potential PET-MAD, 64 runs (164 atoms): 3,929 to 6,379 s each on 4 vCPUs (AMD EPYC).", "r²SCAN relaxation in our DFT code, 128 runs (164 atoms): 197 to 1,053 s each on 16 vCPUs (AMD EPYC, Intel Xeon).", "HSE06 single point in our DFT code, 4 runs (164 atoms): 778 to 956 s each on 16 vCPUs (AMD EPYC, Intel Xeon)."]}